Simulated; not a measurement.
{"formula": "Cr2FeRhN", "space_group": "Pmm2", "property": "Bader charges", "method": {"name": "r²SCAN, with Bader's analysis of the density", "program": "our DFT code", "known_error": "In our tests on over 100 crystals, our DFT code's and VASP's mean charges of an element differed by 0.01 e in the median, and by about 0.3 e at most, in perchlorates, where our DFT code's match a calculation with all the electrons."}, "notes": ["A Bader charge is not an oxidation state: in a salt it's usually smaller, and in an alloy it also counts how the atoms share the space.", "Our own script averages the atoms' charges, and gives any maximum of the density on a bond between two like atoms of a non-metal or metalloid to those atoms.", "Electrons between the atoms, as in an electride, count as an atom's unless the density has a maximum there.", "The remaining notes are on the crystal's structure and ground state.", "A non-collinear magnetic order, of which none was calculated, may be lower.", "r²SCAN can give a metal moments that are too large, or that the real one lacks, and can choose the wrong order.", "r²SCAN puts the magnetic metals Cr, Fe and Co too low in energy beside many of their compounds, so this crystal's energy above the hull may be too high."], "caution": "The crystal's structure or ground state is in some doubt; see the notes after the results.", "structure": {"cell": {"a": 3.866, "b": 3.892, "c": 3.919}, "sites": [["Cr", "1a", 0, 0, 0], ["Cr", "1c", 0.5, 0, 0.4615], ["Fe", "1b", 0, 0.5, 0.5283], ["Rh", "1d", 0.5, 0.5, 0.9884], ["N", "1a", 0, 0, 0.5061]], "relaxed_in": "r²SCAN", "starting_structure": "a calculated one from the Alexandria database"}, "values": {"mean_charges_e": {"Cr": 1.0, "Fe": 0.74, "Rh": -1.11, "N": -1.63}, "mean_basin_volumes_Å3": {"Cr": 10.0, "Fe": 10.4, "Rh": 19.6, "N": 8.9}}, "ground_state": {"method": "r²SCAN", "program": "our DFT code", "energy_above_hull_meV_per_atom": 177, "magnetic_order": "antiferromagnetic", "kind_of_order_is_decided_in_this_method": false}, "notes_on_the_results": {"notes": ["The remaining notes are on the crystal's structure and ground state.", "The crystal's relaxation began in space group P4/mmm with 5 atoms in the primitive cell, and didn't keep that symmetry.", "The magnetic order is undecided, since the lowest states are too close to rank with confidence."]}, "run_times": {"this_property": ["Our DFT code, r²SCAN single point with Bader charges (10 atoms, 800 k-points, spin-polarised): 40 s on 16 vCPUs (AMD EPYC)."]}}